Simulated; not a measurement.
{"formula": "CaIn3Bi4", "space_group": "C2/m", "property": "surface energy and work function", "of": {"face": "(0 0 1)", "terminations": ["In, with Bi at 1.17 Å beneath it as cut", "Bi, with In at 0.94 Å beneath it as cut"]}, "method": {"name": "r²SCAN+rVV10 on a slab", "program": "dft", "known_error": "In our r²SCAN tests, work functions were 0.2 eV too low on average and up to 0.7 (37 faces of 16 crystals), and five elements' mean surface energies within 21% of measurement; compounds' are untested."}, "notes": ["The surface stress is rough: in our test on one face of a metal, it went from 0.8 to 1.9 N/m with the mesh and the thickness.", "The cut breaks 22.8 In–Bi (3.48 to 3.60 Å) and 7.6 In–In (3.32 Å) bonds per nm², for the two new faces together.", "The slab's two sides differ, so its energy and stress are their means, and any pair of numbers is in the order of the terminations.", "The slab is bare and stoichiometric. A learned potential (PET-OMat) chose its cut and starting positions, from which r²SCAN+rVV10 relaxed it, with its middle held. A reconstruction may have been missed, and no other thickness was tried.", "The values leave out spin–orbit coupling."], "caution": "Some of these results are doubtful; see the notes after them.", "values": {"mean_surface_energy_J_per_m2": 0.42, "work_function_eV": [4.11, 4.33], "mean_tensile_surface_stress_averaged_over_directions_N_per_m": 0.7, "outer_atoms_move_out_from_slab_middle_A": [{"In": -0.33}, {"Bi": -0.27}]}, "structure": {"cell": {"a": 11.103, "b": 4.735, "c": 9.865, "beta": 115.57}, "sites": [["Ca", "2a", 0, 0, 0], ["In", "2c", 0, 0, 0.5], ["In", "4i", 0.4972, 0, 0.2626], ["Bi", "4i", 0.245, 0, 0.3684], ["Bi", "4i", 0.2538, 0, 0.8818]], "relaxed_in": "r²SCAN+rVV10", "starting_structure": "a calculated one from the Alexandria database", "slab": {"atoms": 16, "thickness_A": 17.8, "surface_cell": {"a": 4.74, "b": 6.04, "gamma": 113.1}}}, "ground_state": {"method": "r²SCAN+rVV10", "program": "dft", "energy_above_hull_meV_per_atom": 101, "magnetic_order": "none"}, "notes_on_the_results": {"notes": ["Another cut of this face, which the learned potential puts about as low or lower, wasn't calculated to the end or failed a check."]}, "run_times": {"this_property": ["The learned potential PET-OMat, first guess at the structure, which DFT may not use (8 atoms): 7 s on 4 vCPUs (AMD EPYC).", "The learned potential PET-OMat, screening and relaxations of candidate slabs, 3 runs (at most 112 atoms): from 41 s (1 face) to 3.8 min (16 faces) on 16 vCPUs (AMD EPYC), summing to 5.3 min.", "r²SCAN+rVV10 relaxation in a fixed cell, 5 runs (cell with vacuum): from 40 s (16 atoms, 64 k-points, 5 steps) to 3.0 min (32 atoms, 24 k-points, 12 steps) on 16 vCPUs, summing to 8.7 min.", "r²SCAN+rVV10 single point, 10 runs: from 23 s (8 atoms, 936 k-points) to 4.1 min (48 atoms, 36 k-points, cell with vacuum) on 16 vCPUs, summing to 14 min.", "Together these used 7.5 vCPU-hours.", "These runs were for 5 cuts of its faces together."]}}